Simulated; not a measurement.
{"formula": "Mg2NiRhSb2", "space_group": "Ibam", "property": "Mössbauer parameters", "of": {"nucleus": "121Sb"}, "method": {"name": "r²SCAN", "program": "dft", "known_error": "In our tests its isomer shifts missed 16 measured ones by 0.5 mm/s on average, and its quadrupole couplings missed 83 measured ones of various elements, three of them Sb's, by 10% in the median."}, "notes": ["The parameters are for atoms at rest. Velocities are for the γ ray of 37.13 keV. The coupling is eQVzz, for the ground level's tabulated quadrupole moment Q of −543 mb (Stone, IAEA, INDC(NDS)-0833, 2021).", "The isomer shift is against InSb, from the density at the nucleus by a straight line that is fitted to the measured shifts of 16 sites. In our tests that line put InSb itself at +0.47 mm/s, and not at zero. How well it ranks similar crystals hasn't been tested.", "Spin–orbit coupling is left out, which can move the gradients at and beside Sb. In our tests it moved some heavy elements' by next to nothing, and Bi's in Bi₂Se₃ by over half."], "structure": {"cell": {"a": 6.086, "b": 12.412, "c": 6.004}, "sites": [["Mg", "8j", 0.2443, 0.3607, 0], ["Ni", "4a", 0, 0, 0.25], ["Rh", "4b", 0.5, 0, 0.25], ["Sb", "8j", 0.2349, 0.1272, 0]], "relaxed_in": "r²SCAN", "starting_structure": "a calculated one from the Alexandria database"}, "values": {"sites": {"Sb": {"isomer_shift_mm_per_s": 1.45, "quadrupole_coupling_mm_per_s": 6.36, "Vzz_1e21_V_per_m2": -14.5, "asymmetry": 0.15, "Vzz_axis": "along b (towards a neighbouring Mg)"}}}, "ground_state": {"method": "r²SCAN", "program": "dft", "energy_above_hull_meV_per_atom": 56, "magnetic_order": "none"}, "notes_on_the_results": {"notes": ["By Löwdin's projections, Sb's valence shell holds 1.71 s and 4.15 p electrons, of which the p orbital along the axis of Vzz holds 1.48 electrons, and the two across it 1.33 each on average. These counts move charge from anions to cations, so they compare only between sites with like neighbours, and to about 0.03 electron. In our tests an imbalance of under 0.2 electron followed the gradient poorly. In a few test crystals an s electron was worth about −19 mm/s of shift, and a p electron +1."]}, "run_times": {"this_property": ["r²SCAN single point with electric field gradients, 2 runs (12 atoms): 10 s (432 k-points) and 22 s (864 k-points) on 16 vCPUs (AMD EPYC).", "r²SCAN single point (12 atoms, 432 k-points): 14 s on 16 vCPUs (AMD EPYC).", "Together these used 12 vCPU-minutes."]}}